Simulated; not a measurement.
{"formula": "CuPtAsS2", "space_group": "Cmc2_1", "property": "effective masses", "method": {"name": "HSE06 with spin–orbit coupling and without phonons, as the bare bands' conductivity masses, averaged over each edge's carriers at 300 K", "program": "dft"}, "notes": ["Coordinates of k are in the reciprocal axes of the conventional cell.", "The remaining notes are on the crystal's structure and ground state.", "r²SCAN puts Cu's and Ag's filled d levels too high, so such a compound's gap is typically 0.6 to 1.1 eV too narrow, and can close."], "caution": "Some of these results are doubtful; see the notes after them.", "structure": {"cell": {"a": 3.767, "b": 15.83, "c": 5.87}, "sites": [["Cu", "4a", 0, 0.0514, 0], ["Pt", "4a", 0, 0.3236, -0.013], ["As", "4a", 0, 0.2673, 0.5964], ["S", "4a", 0, 0.0822, 0.3752], ["S", "4a", 0, 0.383, 0.3662]], "relaxed_in": "r²SCAN", "starting_structure": "a measured one from the Crystallography Open Database"}, "values": {"electron_mass_mₑ": 0.36, "electron_mass_in_the_lightest_direction_mₑ": 0.33, "electron_mass_in_the_heaviest_direction_mₑ": 0.41, "electron_density_of_states_mass_mₑ": 0.55, "effective_density_of_conduction_states_at_300_K_per_cm3": 1e+19, "hole_mass_mₑ": 0.48, "hole_mass_in_the_lightest_direction_mₑ": 0.27, "hole_mass_in_the_heaviest_direction_mₑ": 0.83, "hole_density_of_states_mass_mₑ": 0.54, "effective_density_of_valence_states_at_300_K_per_cm3": 9.9e+18}, "ground_state": {"method": "r²SCAN", "program": "dft", "energy_above_hull_meV_per_atom": 0, "magnetic_order": "none"}, "notes_on_the_results": {"notes": ["Electrons at 300 K, from the DFT code's levels in HSE06, with spin–orbit coupling. The sums are on a k-mesh of 25,344 points, which is filled where there are carriers. HSE06's levels were found at 853 distinct points, and give a gap of 0.42 eV. The electrons lie in four valleys near k = (0.35, 0, 0.39). Another minimum is 0.19 eV further from the gap, in four valleys near k = (0.31, 0.99, 0). At the edge the first two levels, usually one band's two spins, lie 0.10 eV apart. The density-of-states mass allows for that, and the distance to the next band is taken from their mean.", "Over all their valleys, the conductivity mass is 0.33 mₑ along c, 0.34 along a and 0.41 along b, with a harmonic mean of 0.36. The density-of-states mass is 0.55 mₑ, and so the complexity factor is 1.9, which is that mass over the conductivity mass's harmonic mean in all three directions, both unrounded, to the power 3/2. Among the calculated states within 0.1 eV of the edge and the valleys within 0.2 eV, the next band lies at least 0.15 eV higher at the same wavevector.", "HSE06 can misplace one valley against another by 0.1 eV. The assured values, the least that are left with any one moved that far, though none beyond 0.2 eV is moved towards the edge, are 0.55 mₑ for the density-of-states mass and 1.9 for the complexity factor. With such a move either way, of the farther valleys too, or with none, the conductivity mass is estimated at 0.32 to 0.38 mₑ in whichever direction is then lightest, and 0.41 to 0.49 in the heaviest.", "Holes at 300 K, from the DFT code's levels in HSE06, with spin–orbit coupling. The sums are on a k-mesh of 12,672 points, which is filled where there are carriers. HSE06's levels were found at 88 distinct points, and give a gap of 0.42 eV. The holes lie in one valley at the zone-boundary point k = (0, 1, 0).", "Over all their valleys, the conductivity mass is 0.27 mₑ along a, 0.78 along c and 0.83 along b, with a harmonic mean of 0.48. The density-of-states mass is 0.54 mₑ, and so the complexity factor is 1.2, which is that mass over the conductivity mass's harmonic mean in all three directions, both unrounded, to the power 3/2. Among the calculated states within 0.1 eV of the edge, the next band lies at least 0.39 eV lower at the same wavevector."], "on_the_method": {"known_error": "We have no test on so narrow a gap, and in our tests on 15 crystals without moments and with gaps over 1 eV, HSE06's electron masses were typically 10% from the measured ones, while holes' are less sure."}}, "run_times": {"this_property": ["HSE06 single point with band energies (10 atoms, 135 k-points, bands at 8 k-points): 2.0 min on 16 vCPUs (AMD EPYC).", "HSE06 single point (10 atoms, 135 k-points): 44 s on 16 vCPUs (AMD EPYC).", "r²SCAN single point with band energies, 2 runs (10 atoms, 36 k-points, bands at 41 k-points): 11 s each on 4 vCPUs (AMD EPYC).", "HSE06+SOC single point with band energies, 100 runs (10 atoms, 48 k-points): from 3.5 min (bands at 1 k-point) to 30 min (bands at 11 k-points) on 16 vCPUs, summing to 20 h.", "Together these used 318 vCPU-hours."]}}